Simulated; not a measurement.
{"series": "The Si-rich antiphase boundary on (0 0 1), with the vector 1/3[0 0 1], in C11b conductors", "what_changes": "the conductor", "about": "These values are gathered from the members' own records, and the series may have further members that aren't given here. A pair of members is compared in the methods that have both. The methods disagree on it if two put it in opposite orders, each by more than any stated margin, and it's otherwise too close to tell if one is within that margin. Signs are counted likewise. A percentage is null where the mean size is within the margin. Agreement between methods doesn't show that they're right.", "quantities": [{"quantity": "the specific resistance at 300 K, in fΩ m²", "methods_and_checks": ["Plane-wave DFT, of a sharp fault that r²SCAN relaxed. A resistance is from the Landauer transmission, and leaves out the perfect crystals' ballistic one. We found no usable measurement of the resistance of a boundary or fault in such a compound. On elemental metals' clean boundaries this method missed its lab check, as in earlier studies, since real polycrystals resisted up to several times as much. These energies haven't been compared with measurements."], "members": [{"member": "MoSi2 (C11b)", "note": "In r²SCAN, PBEsol and LAK: a crystal has few channels. ", "r²SCAN": 3.38, "PBEsol": 2.59, "LAK": 4.57}, {"member": "WSi2 (C11b)", "note": "In r²SCAN, PBEsol, LAK and PBEsol+SOC: a crystal has few channels. In PBEsol+SOC: the program didn't reach its target for the k-points.", "r²SCAN": 2.61, "PBEsol": 2.2, "LAK": 2.8, "PBEsol+SOC": 2.46}], "agreement": {"margin": 0.3, "all methods": {"on_each_member's_sign": {"agree": 2, "disagree": 0}, "on_each_pair's_order": {"agree": 1, "disagree": 0}}, "PBEsol against r²SCAN": {"on_each_member's_sign": {"agree": 2, "disagree": 0}, "on_each_pair's_order": {"agree": 1, "disagree": 0}, "mean_difference": -0.6, "mean_absolute_difference_as_percent_of_the_mean_size": 20.0, "mean_absolute_difference_in_changes_between_members_as_percent_of_their_mean_size": 49.4}, "LAK against r²SCAN": {"on_each_member's_sign": {"agree": 2, "disagree": 0}, "on_each_pair's_order": {"agree": 1, "disagree": 0}, "mean_difference": 0.69, "mean_absolute_difference_as_percent_of_the_mean_size": 23.0, "mean_absolute_difference_in_changes_between_members_as_percent_of_their_mean_size": 129.9}}}]}